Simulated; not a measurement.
{"formula": "Cu5Al2Si", "space_group": "I4/mmm", "property": "orbital make-up of the electronic states", "method": {"name": "r²SCAN, with Löwdin's projections of the states", "program": "our DFT code", "known_error": "In our tests on 61 crystals, our DFT code and VASP agreed within 0.05 eV on a centre and 1 point on a share nine times in ten, but another choice of orbitals often changes a share by 10 to 60% of itself, and typically moves a centre by 0.1 eV, or by 0.3 for an early metal's d and 0.7 for a metal's p."}, "notes": ["Our DFT code projects the states on free atoms' orbitals, made orthogonal by Löwdin's method, and our own script averages over energy, so counts and shares are approximate.", "A shell's centre is the mean energy of the middle 80% of its filled states, over all its element's atoms, and its marks are the means around their 10% and 90% points. Its count includes its share of the bonds, so a formally empty shell has one too.", "Energies are from the Fermi level, and states are counted down to −12 eV, or −17 for Al 3p and Si 3p. A shell may have gaps between its marks, so its centre is a mean and needn't be a level. Weight in a distant band can pull a mark far out, and the centre too.", "Densities of states are of both spins, and are converged to about 5%, except beside narrow peaks and in dips. Those at the Fermi level are averaged over about 0.1 eV, so beside a steep edge they take in its tail.", "The rest of the states lies in shells that aren't named, such as most elements' outer s, or in no orbital, as between the atoms. Most metals' empty p shells aren't projected on, so their neighbours' counts and shares take in part of that weight."], "values": {"filled_shells": {"Cu 3d": {"electrons_per_atom": 9.7, "centre_eV": -3.97, "lower_mark_eV": -5.3, "upper_mark_eV": -2.7}, "Al 3p": {"electrons_per_atom": 2.6, "centre_eV": -4.73, "lower_mark_eV": -9.0, "upper_mark_eV": -1.0}, "Si 3p": {"electrons_per_atom": 3.4, "centre_eV": -4.43, "lower_mark_eV": -7.6, "upper_mark_eV": -0.8}}, "states_at_the_fermi_level_per_eV_per_atom": 0.27, "mean_states_per_eV_per_atom_in_ranges_from_the_fermi_level": {"−1.5 to 0 eV": 0.28, "−0.3 to 0 eV": 0.3, "0 to 0.3 eV": 0.25, "0 to 1.5 eV": 0.29}, "shares_at_the_fermi_level_percent": {"Al 3p": 24, "Cu 3d": 22, "Si 3p": 18, "the rest": 36}, "states_at_the_fermi_level_per_eV_per_atom_of_its_element": {"Cu 3d": 0.097, "Al 3p": 0.26, "Si 3p": 0.39}}, "structure": {"cell": {"a": 3.812, "c": 13.622}, "sites": [["Cu", "2a", 0, 0, 0], ["Cu", "8g", 0, 0.5, 0.1219], ["Al", "4e", 0, 0, 0.2481], ["Si", "2b", 0, 0, 0.5]], "relaxed_in": "r²SCAN", "starting_structure": "a calculated one from the Alexandria database"}, "ground_state": {"method": "r²SCAN", "program": "our DFT code", "energy_above_hull_meV_per_atom": 105, "magnetic_order": "none"}, "notes_on_the_results": {"notes": ["Within 1.5 eV of the Fermi level the density of states, per eV and atom and averaged over about 0.1 eV, is highest (0.35) at −1.40 eV. Within 1.5 eV of the Fermi level it is lowest (0.24) at −0.50 eV."]}, "run_times": {"this_property": ["Our DFT code, r²SCAN single point with density of states (8 atoms, 10×10×10 k-mesh, 18×18×18 k-mesh for the density of states): 29 s on 16 vCPUs (Intel Xeon)."]}}